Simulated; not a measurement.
{"formula": "Rb2TiBr5Cl", "space_group": "I4mm", "property": "Bader charges", "method": {"name": "r²SCAN+rVV10, with Bader's analysis of the density", "program": "our DFT code", "known_error": "In our tests on over 100 crystals, our DFT code's and VASP's mean charges of an element differed by 0.01 e in the median, and by about 0.3 e at most, in perchlorates, where our DFT code's match a calculation with all the electrons."}, "notes": ["A Bader charge is not an oxidation state: in a salt it's usually smaller, and in an alloy it also counts how the atoms share the space.", "Our own script averages the atoms' charges, and gives any maximum of the density on a bond between two like atoms of a non-metal or metalloid to those atoms.", "The remaining notes are on the crystal's structure and ground state.", "The gap of a halide in r²SCAN+rVV10 is typically 25 to 35% too narrow, by our tests."], "structure": {"cell": {"a": 7.327, "c": 10.229}, "sites": [["Rb", "4b", 0, 0.5, 0], ["Ti", "2a", 0, 0, 0.2468], ["Br", "2a", 0, 0, 0.4924], ["Br", "8c", 0.2428, 0.2428, 0.25], ["Cl", "2a", 0, 0, 0.0191]], "relaxed_in": "r²SCAN+rVV10", "starting_structure": "a calculated one from the Alexandria database"}, "values": {"mean_charges_e": {"Rb": 0.87, "Ti": 1.98, "Br": -0.61, "Cl": -0.65}, "mean_basin_volumes_Å3": {"Rb": 27.8, "Ti": 8.9, "Br": 35.7, "Cl": 31.5}}, "ground_state": {"method": "r²SCAN+rVV10", "program": "our DFT code", "energy_above_hull_meV_per_atom": 2, "magnetic_order": "none"}, "run_times": {"this_property": ["Our DFT code, r²SCAN+rVV10 single point with Bader charges (9 atoms, 5×5×5 k-mesh): 45 s on 4 vCPUs (Intel Xeon)."]}}